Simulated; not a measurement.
{"formula": "CeZrGe2O8", "space_group": "I-4m2", "property": "orbital make-up of the electronic states", "method": {"name": "r²SCAN, with Löwdin's projections of the states", "program": "our DFT code", "known_error": "In our tests on 61 crystals, our DFT code and VASP agreed within 0.05 eV on a centre and 1 point on a share nine times in ten, but another choice of orbitals often changes a share by 10 to 60% of itself, and typically moves a centre by 0.1 eV, or by 0.3 for an early metal's d and 0.7 for a metal's p."}, "notes": ["Our DFT code projects the states on free atoms' orbitals, made orthogonal by Löwdin's method, and our own script averages over energy, so counts and shares are approximate.", "A shell's centre is the mean energy of the middle 80% of its filled states, over all its element's atoms, and its marks are the means around their 10% and 90% points. Its count includes its share of the bonds, so a formally empty shell has one too.", "What a shell has below the lowest energy that is counted, as in the 2s bands of N, O and F, is left out, so its count can be short.", "Energies are from the valence-band top, and states are counted down to −12 eV, or −17 for Ge 4s. A shell may have gaps between its marks, so its centre is a mean and needn't be a level. Weight in a distant band can pull a mark far out, and the centre too.", "The shares of the highest filled and the lowest empty state are means over any states that are degenerate with them. Those within 0.3 eV can differ, since a flatter band nearby can outweigh that state.", "The rest of the states lies in shells that aren't named, such as most elements' outer s, or in no orbital, as between the atoms. Most metals' empty p shells aren't projected on, so their neighbours' counts and shares take in part of that weight.", "The d shell of Ce is wide enough to take in part of the neighbours' states, so its weight in the filled states can be too high.", "These states are calculated without spin–orbit coupling, which would split Ce 4f.", "The remaining notes are on the crystal's structure and ground state.", "The gap in r²SCAN is typically 20 to 30% too narrow, by our tests."], "values": {"filled_shells": {"Ce 5d": {"electrons_per_atom": 1.4, "centre_eV": -2.84, "lower_mark_eV": -5.2, "upper_mark_eV": -1.1}, "Ce 4f": {"electrons_per_atom": 0.8, "centre_eV": -1.36, "lower_mark_eV": -3.4, "upper_mark_eV": -0.4}, "Zr 4d": {"electrons_per_atom": 1.7, "centre_eV": -2.98, "lower_mark_eV": -5.1, "upper_mark_eV": -1.4}, "Ge 4s": {"electrons_per_atom": 0.5, "centre_eV": -6.61, "lower_mark_eV": -9.1, "upper_mark_eV": -5.0}, "Ge 4p": {"electrons_per_atom": 0.9, "centre_eV": -3.69, "lower_mark_eV": -4.6, "upper_mark_eV": -2.0}, "O 2p": {"electrons_per_atom": 4.9, "centre_eV": -2.0, "lower_mark_eV": -4.8, "upper_mark_eV": -0.4}}, "shares_within_0.3_eV_of_the_valence_band_top_percent": {"O 2p": 93, "Ce 4f": 3, "the rest": 4}, "shares_within_0.3_eV_of_the_conduction_band_bottom_percent": {"Ce 4f": 95, "O 2p": 4, "the rest": 1}, "shares_of_the_highest_filled_state_percent": {"O 2p": 93, "Ce 4f": 3, "the rest": 3}, "shares_of_the_lowest_empty_state_percent": {"Ce 4f": 98, "O 2p": 2}}, "structure": {"cell": {"a": 6.901, "c": 6.37}, "sites": [["Ce", "2a", 0, 0, 0], ["Zr", "2c", 0, 0.5, 0.25], ["Ge", "2b", 0, 0, 0.5], ["Ge", "2d", 0, 0.5, 0.75], ["O", "8i", 0.1933, 0, 0.679], ["O", "8i", 0.3208, 0, 0.0568]], "relaxed_in": "r²SCAN", "starting_structure": "a calculated one from the Alexandria database"}, "ground_state": {"method": "r²SCAN", "program": "our DFT code", "energy_above_hull_meV_per_atom": 53, "magnetic_order": "none"}, "run_times": {"this_property": ["Our DFT code, r²SCAN single point with density of states (12 atoms, 6×6×6 k-mesh, 12×12×12 k-mesh for the density of states): 31 s on 16 vCPUs (Intel Xeon)."]}}